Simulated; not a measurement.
{"formula": "CaAg8Te6", "space_group": "R-3", "property": "electric field gradients and quadrupole couplings", "method": {"name": "r²SCAN+rVV10", "program": "dft", "known_error": "In our tests on 74 crystals, 83 quadrupole couplings of various elements lay typically 10% from the measured ones, and within 25% four times in five, though small ones can be far off."}, "notes": ["The gradients are for atoms at rest. Vzz is the tensor's principal value of largest size. A coupling is the size of eQVzz/h, for the isotope's tabulated quadrupole moment Q (Stone, IAEA, INDC(NDS)-0833, 2021). A site's number counts its element's sites in the structure's order.", "Spin–orbit coupling is left out, which can move the gradients at and beside Te. In our tests it moved some heavy elements' by next to nothing, and Bi's in Bi₂Se₃ by over half."], "caution": "Some of these results are doubtful; see the notes after them.", "structure": {"cell": {"a": 7.667, "c": 22.385}, "sites": [["Ag", "6c", 0, 0, 0.4342], ["Ag", "18f", 0.0296, 0.2585, 0.1387], ["Ca", "3a", 0, 0, 0], ["Te", "18f", 0.0002, 0.2992, 0.2632]], "relaxed_in": "r²SCAN+rVV10", "starting_structure": "a calculated one from the Alexandria database"}, "values": {"sites": {"Ag1": {"Vzz_1e21_V_per_m2": 9.38, "asymmetry": 0.0}, "Ag2": {"Vzz_1e21_V_per_m2": 7.54, "asymmetry": 0.56}, "Ca": {"Vzz_1e21_V_per_m2": 0.64, "asymmetry": 0.0, "Vzz_axis": "along c", "isotope": "43Ca", "quadrupole_coupling_size_MHz": 0.627, "highest_NQR_line_MHz": 0.134}, "Te": {"Vzz_1e21_V_per_m2": -18.6, "asymmetry": 0.54}}}, "ground_state": {"method": "r²SCAN+rVV10", "program": "dft", "energy_above_hull_meV_per_atom": 60, "magnetic_order": "none"}, "notes_on_the_results": {"notes": ["At Ag1, Ag2 and Te, a coarser mesh of k-points may change the gradient by up to a quarter, or by 0.04 × 10²¹ V/m² where it is small.", "The remaining notes are on the crystal's structure and ground state.", "The ground state's Fermi level lies about 0.6 eV below a gap of about 0.9 eV, with 2 holes between them for every 15 atoms."]}, "run_times": {"this_property": ["r²SCAN+rVV10 single point with electric field gradients, 2 runs (15 atoms): 22 s (245 k-points) and 29 s (648 k-points) on 16 vCPUs (AMD EPYC)."]}}